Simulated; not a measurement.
{"material": "amorphous SiO₂/largely crystalline HfO₂ with an oxide layer of 75% B and 25% In", "family": "dipole layers between amorphous silica and largely crystalline hafnia", "design": {"dopant": "B", "codopant": "In", "share": 25}, "added_cations_1e14_per_cm2": {"B": 5.44, "In": 1.81}, "method": "Learned potentials made this structure. NEP89 quenched the two films, and PET-MAD relaxed them, and then, with every mass set to 25 u, melted the middle of the stack at 5000 K, held it at 3200 K for 4.5 ps, cooled it to 1400 K in 9 ps and then to 100 K, and relaxed it. r²SCAN at 500 eV (PAW, Γ point, dipole correction) then relaxed it for up to 12 steps, towards 0.12 eV/Å. Atoms tagged 0 stayed where the potentials put them, and those tagged 2 moved as one body. The undoped stacks' and crystalline oxides' values were calculated beforehand in the DFT code, with the same PAW files. A threshold shift is the vacuum step of a blank, which is the same stack with a layer of HfO₂, less this stack's.", "check_against_measurements": "This method missed its check: for six elements, differences between mean shifts were 0.32 V off, where 0.25 was allowed and predicting no change gives 0.44. That supports a large change's direction, and not its size. The other quantities are unchecked. No measured shift was compared for B. No measured shift was compared for In.", "limits": "There is no silicon channel, gate metal or fixed charge, and the layer was put at the interface by hand. The potentials have no explicit long-range electrostatics. PET-MAD's energies favour large dipoles more than r²SCAN's do, so it probably exaggerates differences between layers. The slab's free faces can set its gap. The melt's height is fixed by an assumed volume for each oxide, which the added thickness mostly repeats.", "note": "This is one small glass. Its step scatters from glass to glass by 0.6 to 1.2 V, depending on the layer, so only the mean of many is a prediction. A state's shares are as the DFT code divides it among the atoms, and another division would give other shares.", "zero_of_the_shifts": "The blank only adds HfO₂ to HfO₂, which should shift nothing, yet its vacuum step lies 0.26 ± 0.05 V from that of the stack with no layer, for an unknown cause. So the zero of these shifts is unsure by about that much, and those from the blank were mostly more negative than the measured ones. This layer's mean shift is negative from the blank and positive from the stack with no layer, so the calculation doesn't show which way it moves a threshold.", "threshold_shift_of_all_cells_V": {"mean": -0.153, "standard_error": 0.076, "cells": 126, "mean_from_the_stack_with_no_layer": 0.111}, "r2SCAN": {"vacuum_step_hafnia_less_silica_eV": -1.203, "slab_gap_eV": 3.915, "highest_filled_state_shares": {"Si": 0.0, "O": 0.94, "Hf": 0.01, "B": 0.04, "In": 0.01}, "lowest_empty_state_shares": {"Si": 0.01, "O": 0.45, "Hf": 0.35, "B": 0.02, "In": 0.17}, "threshold_shift_V": -0.216, "largest_force_left_eV_per_angstrom": 0.747, "dopants": {"B": {"effective_coordination_number": 2.93, "oxygen_bond_angstrom": 1.369, "share_of_its_oxygens_on_Si": 0.25, "share_of_its_oxygens_on_Hf": 0.62}, "In": {"effective_coordination_number": 4.22, "oxygen_bond_angstrom": 2.06, "share_of_its_oxygens_on_Si": 0.22, "share_of_its_oxygens_on_Hf": 0.56}}, "Si_O_Si_bridges": 41, "oxygens_on_one_Si": 14, "O_O_bonds": 0}, "structure_from_the_learned_potentials": {"cell_angstrom": [10.5, 10.5, 29.0], "elements": "Si O O Si Si Si Si O O Si Si O Si O O O O O O Si O O Si O O O O Si O Si O Si O O O O O O Si O O O Si O Si O Si Si O Si O Si Si O O Si O O O O O O O Si O Si O O O O O O O O O Hf Hf Hf O O O Hf O Hf O Hf O Hf Hf Hf O O O Hf O O Hf Hf O O Hf Hf O O O Hf O O Hf O O Hf O O O O O Hf Hf O O Hf O O Hf O O Hf Hf O O O O O O O O O O O Hf O O O B O B O B O O In O O O O O B O In O O B B", "tags": "00011000001101010111011001100101111101110100111110001101111001001010101012121222221222212211211211212121112211121121212211221222211121121121112211111111111111111111", "positions_angstrom": [[0.76, 0.581, 6.048], [4.452, 4.374, 8.214], [8.65, 3.185, 6.937], [2.735, 4.618, 13.866], [9.483, 3.57, 10.617], [4.683, 7.5, 6.748], [5.706, 1.906, 6.141], [0.191, 9.733, 6.755], [2.17, 0.05, 5.396], [8.631, 1.666, 6.348], [6.107, 6.701, 10.725], [4.551, 6.622, 10.322], [9.533, 9.768, 7.898], [0.677, 1.905, 13.505], [4.379, 6.017, 6.135], [0.414, 2.816, 10.951], [1.183, 1.844, 6.974], [8.382, 2.334, 10.863], [9.23, 4.707, 11.707], [8.121, 1.059, 11.892], [5.341, 3.475, 5.876], [5.511, 9.956, 9.448], [5.742, 4.203, 12.741], [3.704, 10.429, 7.651], [3.813, 7.754, 8.104], [10.432, 10.098, 15.26], [9.998, 8.047, 10.779], [9.352, 4.511, 7.541], [2.787, 3.875, 6.237], [1.192, 5.347, 18.166], [4.206, 8.718, 5.757], [7.682, 2.598, 14.613], [10.314, 10.079, 9.302], [6.812, 3.762, 13.861], [8.044, 1.518, 13.444], [4.0, 9.756, 11.606], [7.197, 1.58, 5.598], [6.231, 8.199, 11.369], [3.143, 4.459, 9.216], [6.272, 5.46, 11.794], [8.646, 0.603, 7.591], [3.622, 4.04, 10.67], [1.56, 3.396, 7.185], [2.054, 3.38, 8.73], [3.309, 7.203, 9.499], [1.676, 4.313, 12.674], [10.373, 9.568, 10.842], [4.02, 2.546, 11.135], [2.545, 8.404, 10.24], [7.62, 7.162, 7.896], [9.89, 1.242, 5.355], [4.726, 0.668, 8.681], [5.626, 9.67, 11.056], [2.78, 2.021, 12.042], [8.622, 8.436, 7.893], [1.324, 2.759, 12.28], [7.09, 6.701, 9.41], [4.106, 1.557, 9.869], [4.299, 4.528, 13.456], [9.582, 4.357, 9.137], [0.354, 4.46, 6.906], [9.415, 0.03, 11.763], [4.675, 0.869, 5.421], [4.265, 4.461, 6.59], [6.701, 0.261, 11.596], [3.661, 10.243, 6.026], [2.387, 5.9, 9.241], [8.454, 5.859, 7.312], [0.22, 3.995, 17.794], [5.608, 1.663, 7.758], [5.426, 2.821, 11.89], [6.298, 7.531, 7.009], [7.066, 6.31, 14.669], [6.624, 1.687, 23.643], [7.581, 5.894, 16.996], [5.186, 1.686, 22.117], [1.294, 10.466, 13.908], [10.441, 5.182, 22.113], [6.298, 10.435, 21.83], [9.068, 5.18, 23.581], [3.772, 6.942, 21.638], [10.436, 1.686, 22.114], [9.092, 3.205, 15.203], [5.183, 8.687, 22.123], [3.77, 10.439, 21.634], [7.771, 10.434, 23.215], [9.03, 3.426, 21.63], [3.449, 7.319, 19.472], [7.774, 6.934, 23.215], [7.774, 3.431, 23.213], [4.851, 3.378, 17.944], [2.276, 5.368, 16.937], [3.812, 8.691, 23.595], [9.148, 3.569, 19.459], [10.158, 8.704, 20.055], [9.024, 6.936, 21.63], [3.426, 0.19, 19.595], [9.047, 10.268, 19.384], [1.372, 8.686, 23.642], [10.328, 5.105, 20.068], [2.521, 6.936, 23.219], [6.104, 1.744, 17.724], [6.307, 3.434, 21.822], [2.404, 1.85, 19.351], [4.681, 8.078, 15.226], [3.628, 3.428, 19.566], [1.057, 3.434, 21.822], [6.629, 5.182, 23.643], [0.441, 3.129, 15.869], [4.936, 1.708, 19.975], [3.011, 7.91, 17.395], [2.523, 3.434, 23.216], [9.762, 1.667, 19.845], [2.429, 8.95, 19.676], [1.05, 6.936, 21.829], [7.884, 8.304, 19.032], [1.048, 10.437, 21.828], [6.262, 5.013, 18.338], [2.519, 10.437, 23.219], [9.064, 8.686, 23.585], [2.78, 0.512, 14.982], [6.168, 8.901, 18.342], [3.814, 1.686, 23.591], [3.779, 3.432, 21.634], [3.823, 6.436, 16.287], [6.299, 6.937, 21.831], [1.377, 5.183, 23.642], [10.435, 8.687, 22.115], [5.19, 5.183, 22.118], [7.431, 3.108, 18.421], [5.006, 5.049, 20.001], [5.138, 6.912, 18.143], [9.02, 10.437, 21.628], [4.954, 8.752, 19.98], [6.386, 9.146, 16.407], [6.624, 8.685, 23.645], [4.515, 0.049, 17.804], [5.511, 5.296, 16.173], [1.371, 1.689, 23.644], [7.12, 0.249, 18.713], [9.295, 6.902, 19.485], [2.384, 5.278, 19.365], [3.818, 5.185, 23.587], [9.064, 1.681, 23.588], [2.733, 9.359, 11.182], [2.087, 8.528, 14.378], [7.611, 7.446, 14.066], [8.759, 7.481, 13.439], [6.795, 5.852, 15.902], [0.261, 6.661, 18.144], [1.319, 7.022, 12.702], [9.934, 6.531, 12.116], [1.469, 9.893, 11.656], [9.769, 10.166, 17.572], [0.54, 1.396, 16.626], [7.888, 5.336, 19.519], [2.191, 3.663, 15.038], [1.969, 7.307, 13.806], [6.813, 1.965, 15.872], [3.374, 9.534, 16.161], [2.696, 6.206, 14.436], [6.804, 8.573, 14.172], [5.977, 8.597, 15.243], [10.375, 0.185, 16.488]]}, "structure_after_r2SCAN": {"cell_angstrom": [10.5, 10.5, 29.0], "elements": "Si O O Si Si Si Si O O Si Si O Si O O O O O O Si O O Si O O O O Si O Si O Si O O O O O O Si O O O Si O Si O Si Si O Si O Si Si O O Si O O O O O O O Si O Si O O O O O O O O O Hf Hf Hf O O O Hf O Hf O Hf O Hf Hf Hf O O O Hf O O Hf Hf O O Hf Hf O O O Hf O O Hf O O Hf O O O O O Hf Hf O O Hf O O Hf O O Hf Hf O O O O O O O O O O O Hf O O O B O B O B O O In O O O O O B O In O O B B", "tags": "00011000001101010111011001100101111101110100111110001101111001001010101012121222221222212211211211212121112211121121212211221222211121121121112211111111111111111111", "positions_angstrom": [[0.76, 0.581, 6.048], [4.452, 4.374, 8.214], [8.65, 3.185, 6.937], [2.962, 4.946, 13.784], [9.538, 3.69, 10.656], [4.683, 7.5, 6.748], [5.706, 1.906, 6.141], [0.191, 9.733, 6.755], [2.17, 0.05, 5.396], [8.631, 1.666, 6.348], [6.142, 6.793, 10.725], [4.567, 6.744, 10.381], [9.533, 9.768, 7.898], [0.875, 2.273, 13.637], [4.379, 6.017, 6.135], [0.487, 2.965, 11.016], [1.183, 1.844, 6.974], [8.424, 2.483, 10.933], [9.372, 4.887, 11.7], [8.175, 1.172, 11.92], [5.341, 3.475, 5.876], [5.573, 9.997, 9.442], [5.875, 4.269, 12.648], [3.704, 10.429, 7.651], [3.813, 7.754, 8.104], [11.134, 10.44, 15.216], [10.025, 8.195, 10.825], [9.352, 4.511, 7.541], [2.787, 3.875, 6.237], [1.607, 5.994, 17.83], [4.206, 8.718, 5.757], [7.84, 2.812, 14.568], [10.323, 10.15, 9.274], [6.995, 3.932, 13.736], [8.113, 1.626, 13.476], [4.046, 9.836, 11.551], [7.197, 1.58, 5.598], [6.301, 8.278, 11.403], [3.143, 4.472, 9.212], [6.358, 5.495, 11.677], [8.646, 0.603, 7.591], [3.655, 4.05, 10.654], [1.56, 3.396, 7.185], [2.054, 3.38, 8.73], [3.323, 7.253, 9.519], [1.861, 4.553, 12.63], [10.424, 9.712, 10.831], [4.086, 2.572, 11.128], [2.587, 8.545, 10.12], [7.62, 7.162, 7.896], [9.89, 1.242, 5.355], [4.726, 0.668, 8.681], [5.689, 9.744, 11.056], [2.822, 2.106, 12.069], [8.622, 8.436, 7.893], [1.441, 3.004, 12.306], [7.092, 6.766, 9.402], [4.109, 1.559, 9.878], [4.47, 4.607, 13.389], [9.582, 4.357, 9.137], [0.354, 4.46, 6.906], [9.483, 0.194, 11.739], [4.675, 0.869, 5.421], [4.265, 4.461, 6.59], [6.76, 0.344, 11.613], [3.661, 10.243, 6.026], [2.413, 5.926, 9.298], [8.454, 5.859, 7.312], [0.637, 4.629, 17.517], [5.608, 1.663, 7.758], [5.504, 2.861, 11.851], [6.298, 7.531, 7.009], [7.444, 6.603, 14.288], [7.043, 2.393, 23.41], [7.957, 6.263, 16.597], [5.605, 2.392, 21.885], [1.822, 10.776, 13.706], [10.861, 5.887, 21.88], [6.718, 11.14, 21.598], [9.488, 5.886, 23.349], [4.192, 7.647, 21.405], [10.855, 2.391, 21.882], [9.248, 3.415, 15.132], [5.603, 9.393, 21.89], [4.19, 11.145, 21.402], [8.191, 11.14, 22.983], [9.45, 4.131, 21.397], [3.952, 7.941, 19.18], [8.193, 7.639, 22.983], [8.194, 4.136, 22.981], [5.233, 4.1, 17.781], [2.753, 6.179, 16.69], [4.232, 9.397, 23.362], [9.582, 4.265, 19.215], [10.565, 9.402, 19.824], [9.443, 7.641, 21.398], [3.781, 0.844, 19.4], [9.451, 10.968, 19.179], [1.791, 9.392, 23.41], [10.732, 5.799, 19.844], [2.941, 7.641, 22.987], [6.426, 2.403, 17.77], [6.726, 4.14, 21.589], [2.798, 2.528, 19.192], [5.272, 8.592, 14.684], [3.971, 4.146, 19.356], [1.477, 4.139, 21.59], [7.049, 5.888, 23.41], [0.653, 3.432, 15.674], [5.35, 2.397, 19.759], [3.684, 8.719, 17.065], [2.942, 4.139, 22.984], [10.183, 2.356, 19.604], [2.886, 9.546, 19.429], [1.47, 7.641, 21.597], [8.316, 8.9, 18.68], [1.468, 11.142, 21.596], [6.666, 5.681, 18.093], [2.938, 11.142, 22.986], [9.484, 9.391, 23.353], [3.388, 0.929, 14.564], [6.604, 9.532, 18.116], [4.234, 2.392, 23.359], [4.199, 4.138, 21.401], [4.23, 7.178, 15.882], [6.718, 7.642, 21.599], [1.797, 5.889, 23.41], [10.855, 9.392, 21.882], [5.61, 5.889, 21.886], [7.836, 3.758, 18.289], [5.354, 5.819, 19.769], [5.672, 7.57, 17.876], [9.44, 11.142, 21.396], [5.41, 9.413, 19.735], [6.493, 9.915, 16.113], [7.044, 9.39, 23.413], [4.932, 0.806, 17.694], [5.782, 5.889, 15.87], [1.791, 2.395, 23.411], [7.516, 0.859, 18.604], [9.754, 7.591, 19.243], [2.751, 5.899, 19.084], [4.237, 5.89, 23.355], [9.484, 2.386, 23.356], [2.776, 9.478, 11.074], [2.483, 8.849, 13.924], [8.285, 7.686, 14.066], [9.522, 7.573, 13.658], [7.114, 6.228, 15.544], [0.665, 7.301, 17.865], [1.738, 7.212, 12.318], [10.296, 6.628, 12.051], [1.549, 10.088, 11.507], [10.085, 10.745, 17.356], [1.104, 1.819, 16.552], [8.318, 6.047, 19.221], [2.371, 4.203, 15.065], [2.36, 7.615, 13.409], [6.946, 2.343, 15.851], [4.313, 10.324, 15.899], [3.105, 6.582, 14.114], [7.704, 8.93, 14.314], [6.525, 9.097, 14.975], [10.926, 0.613, 16.37]]}, "run_times": ["melt and quench of 2 cells with the learned potential PET-MAD, 64 runs (164 atoms): 2,029 to 5,369 s each on 4 vCPUs (AMD EPYC, Intel Xeon).", "r²SCAN relaxation, 127 runs (164 atoms): 110 to 740 s each on 16 vCPUs (AMD EPYC, Intel Xeon).", "HSE06 single point, 4 runs (164 atoms): 589 to 679 s each on 16 vCPUs (AMD EPYC)."]}